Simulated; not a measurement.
{"formula": "MgCo2", "space_group": "P6_3/mmc", "property": "surface energy and work function", "of": {"face": "(1 0 -1 0)", "termination": "Mg2Co, with 2 Co at 0.69 Å beneath it as cut"}, "method": {"name": "r²SCAN on a slab", "program": "dft", "known_error": "In our r²SCAN tests on four faces of Fe and Ni, work functions were 0.25 to 1.0 eV too low, and Fe's mean surface energy matched measurement; other magnets' are untested."}, "notes": ["The slab was started in the crystal's magnetic order, and no other was tried at the face.", "The surface stress is rough: in our test on one face of a metal, it went from 0.8 to 1.9 N/m with the mesh and the thickness.", "The moments are sizes, for each element's outermost atoms, however deep those lie. Each is within a sphere whose radius is about 0.4 of its atom's shortest bond, so a change in that bond at the face changes the value by that alone.", "The cut breaks 42.2 Mg–Co (2.81 to 2.83 Å), 10.5 Co–Co (2.37 Å) and 10.5 Mg–Mg (2.95 Å) bonds per nm², for the two new faces together.", "The slab is bare and stoichiometric. A learned potential (PET-OMat) chose its cut and starting positions, from which r²SCAN relaxed it. A reconstruction may have been missed, and no other thickness was tried.", "The remaining notes are on the crystal's structure and ground state.", "r²SCAN puts the magnetic metals Cr, Fe and Co too low in energy beside many of their compounds, so one that has been made can seem unstable, most of all where that element is among its competing phases.", "r²SCAN can give a metal moments that are too large, or that the real one lacks, and can choose the wrong order."], "structure": {"cell": {"a": 4.82, "c": 7.868}, "sites": [["Mg", "4f", "1/3", "2/3", 0.0621], ["Co", "2a", 0, 0, 0], ["Co", "6h", 0.8305, 0.661, 0.25]], "relaxed_in": "r²SCAN", "starting_structure": "a calculated one from the Materials Project", "slab": {"atoms": 36, "thickness_A": 12.5, "surface_cell": {"a": 4.82, "b": 7.87, "gamma": 90.0}}}, "values": {"surface_energy_J_per_m2": 1.55, "work_function_eV": 3.77, "tensile_surface_stress_averaged_over_directions_N_per_m": 1.0, "outer_atoms_move_out_from_slab_middle_A": {"Mg": 0.01, "Co": -0.15}, "moment_within_spheres_of_topmost_atoms_μB": {"Co": 1.95}, "their_moment_within_spheres_in_the_crystal_μB": {"Co": 1.81}}, "ground_state": {"method": "r²SCAN", "program": "dft", "energy_above_hull_meV_per_atom": 24, "magnetic_order": "ferromagnetic"}, "notes_on_the_results": {"notes": ["The remaining notes are on the crystal's structure and ground state.", "Another structure of this formula, in space group P6_3/mmc too but with its atoms arranged differently, lies 5 meV per atom below the crystal."]}, "run_times": {"this_property": ["The learned potential PET-OMat, first guess at the structure, which DFT may not use (12 atoms): 7 s on 4 vCPUs (AMD EPYC).", "The learned potential PET-OMat, screening and relaxations of candidate slabs, 3 runs (at most 96 atoms): from 52 s (1 face) to 2.6 min (12 faces) on 16 vCPUs, summing to 4.5 min.", "r²SCAN relaxation in a fixed cell, 5 runs (spin-polarised, cell with vacuum): from 45 s (24 atoms, 64 k-points, 5 steps) to 11 min (36 atoms, 32 k-points, 8 steps) on 16 vCPUs (AMD EPYC), summing to 25 min.", "r²SCAN single point, 10 runs (spin-polarised): from 21 s (12 atoms, 1,296 k-points) to 6.1 min (72 atoms, 36 k-points, cell with vacuum) on 16 vCPUs (AMD EPYC), summing to 26 min.", "Together these used 15 vCPU-hours.", "These runs were for 5 cuts of its faces together."]}}